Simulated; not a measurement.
{"formula": "TiV2Al2", "space_group": "P4/mbm", "property": "relaxed structure and formation energy", "method": {"name": "r²SCAN", "program": "dft", "known_error": "On magnetic metals in our tests, it missed measured formation enthalpies by 0.08 eV per atom and volumes by 2% on average. Its competing phases and elements may have used any of our builds. Put on one zero, their energies agreed within 0.13 meV per atom in nine of ten, but about one magnetic run in fifty ended in another state."}, "notes": ["A learned potential took the relaxation's first steps, and DFT finished it. No distortion of lower symmetry was looked for, except any that an order of spins or orbitals brings, so the crystal may be unstable against one.", "The hull is built from a list of measured and predicted phases of these elements, in the same method. Most of those were relaxed by a learned potential and then loosely by DFT, which in a few left the potential's cell as it was.", "In our tests the cohesive energies of 22 transition metals missed by 0.4 eV per atom on average, and a compound carries its elements' errors in proportion.", "The states at the Fermi level are averaged over about 0.1 eV.", "The formation energy is relative to ω-Ti (lower in r²SCAN than its usual form), bcc V and fcc Al.", "Our list of phases has no other structure of this formula, so none was compared.", "r²SCAN can give a metal moments that are too large, or that the real one lacks, and can choose the wrong order."], "caution": "Some of these results are doubtful; see the notes after them.", "values": {"formation_energy_eV_per_atom": -0.187, "energy_above_hull_meV_per_atom": 174, "cohesive_energy_eV_per_atom": 4.43, "band_gap_eV": 0.0, "states_at_fermi_level_per_eV_per_atom": 0.6, "unenhanced_sommerfeld_coefficient_mJ_per_K2_per_mol_of_atoms": 1.42, "density_g_per_cm3": 4.39, "volume_Å3_per_atom": 15.4, "magnetic_order": "antiferromagnetic", "kind_of_order_is_decided_in_this_method": true, "net_moment_μB_per_formula_unit": 0.0, "dimensions_of_bonding": 3, "is_polar": false, "nearest_neighbours_Å": {"Al–Al": 2.5, "V–Al": 2.53, "Ti–Al": 2.72}, "neighbours": {"Ti": "4 Al at 2.72 Å, 8 V at 3.03 Å and 2 Ti at 3.21 Å", "V": "6 Al (2 at 2.53 and 4 at 2.64 Å), 4 Ti at 3.03 Å and 2 V at 3.21 Å", "Al": "1 Al at 2.50 Å, 6 V (2 at 2.53 and 4 at 2.64 Å) and 2 Ti at 2.72 Å"}, "lowest_mixture_of_other_formulas": [{"formula": "V3Al", "space_group": "Fm-3m", "share_of_atoms": 0.533, "formation_energy_eV_per_atom": -0.278, "structure_is_from": "our own calculations"}, {"formula": "TiAl", "space_group": "P4/mmm", "share_of_atoms": 0.267, "formation_energy_eV_per_atom": -0.444, "structure_is_from": "the Materials Project"}, {"formula": "TiAl2", "space_group": "I4_1/amd", "share_of_atoms": 0.2, "formation_energy_eV_per_atom": -0.471, "structure_is_from": "the Materials Project"}], "energy_above_that_mixture_meV_per_atom": 174}, "structure": {"cell": {"a": 6.923, "c": 3.214}, "sites": [["Ti", "2a", 0, 0, 0], ["V", "4h", 0.1719, 0.6719, 0.5], ["Al", "4g", 0.3721, 0.8721, 0]], "relaxed_in": "r²SCAN", "before_relaxation": {"source": "a calculated one from the Alexandria database", "space_group": "P4/mbm", "cell": {"a": 6.931, "c": 3.159}, "sites": [["Ti", "2a", 0, 0, 0], ["V", "4h", 0.1719, 0.6719, 0.5], ["Al", "4g", 0.3725, 0.8725, 0]]}}, "notes_on_the_results": {"notes": ["In its magnetic order, a distortion shifts atoms by up to 0.02 Å, which is averaged out in the structure that is given."]}, "run_times": {"relaxation_and_ground_state": ["The learned potential PET-OMat, first guess at the structure, which DFT may not use (10 atoms): 10 s on 4 vCPUs (Intel Xeon).", "r²SCAN single point (10 atoms, 72 k-points, spin-polarised): 18 s on 4 vCPUs (Intel Xeon).", "r²SCAN relaxation, 2 runs (spin-polarised, 6 steps): 16 s (10 atoms, 252 k-points) and 32 s (20 atoms, 126 k-points) on 16 vCPUs (Intel Xeon).", "r²SCAN single point, 17 runs: from 11 s (10 atoms, 275 k-points, light settings) to 44 s (10 atoms, 576 k-points, spin-polarised) on 4 vCPUs (Intel Xeon), summing to 8.1 min.", "r²SCAN single point, 12 runs (spin-polarised): from 6 s (10 atoms, 275 k-points, light settings) to 46 s (20 atoms, 288 k-points) on 16 vCPUs, summing to 3.0 min.", "r²SCAN single point with band energies (20 atoms, 288 k-points, bands at 118 k-points, spin-polarised): 55 s on 16 vCPUs (Intel Xeon).", "Together these used 1.8 vCPU-hours."]}}